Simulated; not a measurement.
{"formula": "Mn2Pd3Cu2", "space_group": "C2/m", "property": "magnetic ground state among collinear orders", "method": {"name": "r²SCAN", "program": "dft", "known_error": "On metals of V to Ni other than oxides and halides in our tests, it told rightly whether a magnet has a net moment or is an antiferromagnet in 82 of 96, made strong magnets' net moments 14% too large on average, and gave moments to 13 of 22 that have no magnetic order. Its competing phases and elements may have used any of our builds. Put on one zero, their energies agreed within 0.13 meV per atom in nine of ten, but about one magnetic run in fifty ended in another state."}, "notes": ["The moments are spins alone, and a site's is that within a sphere whose radius is about 0.4 of its atom's shortest bond.", "A label such as Pd1 counts that element's sites, in the structure's order.", "Plain r²SCAN's moments in the antiferromagnetic metals that we tested were about right where the measured ones are large, but 1 to 2 μB too high where those are about 2 μB or less. Plain r²SCAN also gives moments, small or large, to many metals that have no magnetic order."], "caution": "Some of these results are doubtful; see the notes after them.", "structure": {"cell": {"a": 8.299, "b": 3.897, "c": 6.109, "beta": 99.7}, "sites": [["Mn", "4i", 0.2918, 0, 0.847], ["Pd", "2a", 0, 0, 0], ["Pd", "4i", 0.4177, 0, 0.2882], ["Cu", "4i", 0.1376, 0, 0.4339]], "relaxed_in": "r²SCAN", "starting_structure": "a calculated one from the Alexandria database"}, "values": {"magnetic_order": "antiferromagnetic", "kind_of_order_is_decided_in_this_method": true, "net_moment_μB_per_formula_unit": 0.0, "site_moments_μB": {"Mn": [4.07, -4.07], "Pd1": [0.08, -0.08], "Pd2": [0.05, -0.05]}, "list_of_orders": [{"order": "spins opposed in all of the Mn–Mn pairs at 2.96 Å, none at 3.56 Å and 2/3 at 4.57 Å", "energy_meV_per_magnetic_atom": -87}, {"order": "the ground state's order (spins opposed in all of the Mn–Mn pairs at 2.96 Å, none at 3.56 Å and all at 4.57 Å)", "energy_meV_per_magnetic_atom": -85}, {"order": "spins opposed in all of the Mn–Mn pairs at 2.96 Å, all at 3.56 Å and none at 4.57 Å", "energy_meV_per_magnetic_atom": -8.7}, {"order": "spins opposed in none of the Mn–Mn pairs at 2.96 Å, all at 3.56 Å and 2/3 at 4.57 Å", "energy_meV_per_magnetic_atom": -6.3}, {"order": "parallel spins", "energy_meV_per_magnetic_atom": 0}]}, "ground_state": {"method": "r²SCAN", "program": "dft", "energy_above_hull_meV_per_atom": 48}, "notes_on_the_results": {"notes": ["By their coarse meshes of k-points, the list's energies can be several meV off.", "Spins are opposed in all of the Mn–Mn pairs at 2.87 Å and in none at 3.64 Å. The spins form alternating (1 0 −1) layers, 2.6 Å apart.", "This is the lowest state found from 12 collinear starts. The list's distances and energies, per Mn, are from rougher runs with fewer k-points, on the structure relaxed from parallel spins. With the two compared states relaxed and with the full k-points, this state lies 99 meV per Mn below parallel spins. The order that is lowest in the list ends 2.4 meV per Mn above this one. The list leaves out further states, from +0.5 up."]}}